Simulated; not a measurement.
{"film": "amorphous Ga–Zn oxide (Ga:Zn = 5:1)", "defect": "one added H", "series": "Added H atoms in amorphous Ga–Zn oxide (Ga:Zn = 5:1), from site to site", "method": "Plane-wave PAW DFT in our DFT code, at the one k-point (¼, ¼, ¼) and at the film's own fixed lattice. r²SCAN found the structures, with the middle of a smooth cutoff at 330 eV in the searches and then at 540 eV. HSE06, DD-PBE0 and HISS are single points at those structures, at 510 eV. DD-PBE0 has 1/ε∞ = 0.309 of exact exchange, by the film's calculated ε∞, and HISS is a double range-separated hybrid. An even number of electrons was relaxed without spin, and then tested for a lower magnetic state in r²SCAN, but in the hybrids only at saddles with a narrow gap. \"HSE06, relaxed\" is no single point, but has each structure converged again in HSE06. At each charge DFT relaxed starting structures about the site, and for a full shell that stayed there a learned potential proposed more. The lowest form at the site was taken, which needn't be the lowest in the cell. Where hops were searched, it then settled, step by step, into any lower minimum that it reaches with its electrons kept, either over less than 0.2 eV or, if that minimum is no hop away, by a way no higher than its lowest hop. Values are for the settled form unless they say otherwise. H was searched throughout one sphere, of radius 3.5 Å about an O, so its forms lie at different places. At +1 it's a hydroxyl. At −1 it was searched as H⁻ on metal, and separately as a hydroxyl beside two electrons that metals trap within 4.2 Å of the H, and a level takes the lower of those in each method unless it says otherwise. That second search mostly began by drawing two metals together as the O between them made way. It had no learned potential, hops or settling, so how fast its form arises is unknown, and charge 0 wasn't started from it. A formation energy has the Fermi level at the conduction edge, counts O from ½O₂ and H from ½H₂ at rest, and has Kumagai and Oba's correction for a charge's images. A level (q/q′) is the Fermi level at which those charges tie. Levels are counted from the same method's conduction edge in the perfect cell, with its atoms at rest, so a negative one is in the gap and a positive one in the band. That edge is at Γ, from a 2×2×2 mesh. Electrons that spread over more than a quarter of the atoms are the band's, and give no value. Atoms' shares and charges, lengths and harmonic wavenumbers are r²SCAN's. A free energy adds the ideal gas and three modes for each atom that comes or goes, and no other change in the film's vibrations or edges. To see whether the glass itself had relaxed, each full shell's form was undone, with any missing O put back in the best of up to 25 holes. A form one hop away wasn't, and may include such a gain. It's the end of one of the lowest few hops, and others may end lower. In, Ga and Zn count as bonded to O within 2.65, 2.35 and 2.5 Å, and to H within 2.45, 2.2 and 2.25. A bond to O is broken or made if it passes that by 0.15 Å on both sides. Coordinates are in Å from the O, the vacant site, the H or the middle of two H.", "film's_making": "The film is modelled by 8 cubic, periodic and stoichiometric cells of 174 atoms, with no surface and no hydrogen of their own. A learned potential cooled each from a melt, at 10 K/ps from 1,900 to 700 K, at no pressure. r²SCAN relaxed the cells to zero pressure, though a cube keeps a shear stress of about 1 GPa, and aged them: it put a vacancy (neutral, and +2) or a proton at each O, or a hydride beside each metal atom, relaxed, undid that and relaxed again, and kept any form that was over 0.04 eV lower with no O–O or metal–metal bond. A wider search can still find lower ones. A sputtered or ALD film isn't made so, and its structure may differ.", "known_errors": "At 34 sites r²SCAN's search was repeated with twice the effort and another seed. Of their 60 forms, 49 kept their energy within 0.05 eV. Seven came out lower, by up to 0.4 eV (about 30% of r²SCAN's gap), and four higher, by up to 0.75. Forms in five compositions were relaxed again in cells eight times as large, in r²SCAN at the lower cutoff and with no new search. Some bare vacancies then gave their electrons to the band, and fell by 0.4 to 1.5 eV (30% of r²SCAN's gap or more), so the small cell can hold forms that a film wouldn't. They were all three neutral ones whose filled level lay within 0.3 eV of the conduction edge, three of 13 from there to 0.7, and seven of nine at +1 within 0.6, but none of 13 deeper forms. With electrons kept at the defect, 39 levels moved by 0.05 eV (root mean square; 4% of that gap), and 81 formation energies by 0.06, but 20 others, in which more than five atoms move over 0.5 Å, by 0.18 (15%). At the same structures, 16 r²SCAN levels differed in VASP by 0.04 eV, and 40 formation energies by 0.07 (root mean squares; 3 and 5% of the gap). From each method's conduction edge, 29 levels lay on average 0.57 eV higher in r²SCAN than in the RPA with G₀W₀'s edge, and 0.40 higher in HSE06 (19 and 14% of G₀W₀'s gap). DD-PBE0's and HISS's differed from the RPA's by 2 and 5% of it (root mean squares), though their gaps are 17% wider. Those tests were made before the hydroxyl was searched at −1. With about twice the starts its energy stayed within 0.05 eV at 17 of 24 sites, fell at six, by up to 0.3 eV (about 25% of r²SCAN's gap), and rose at one, by 0.4. A site then also starts from the whole cell's other minima, which lowered about one in eight, by a median of 0.3 eV and up to 1.2. Others may be missed by as much. In cells eight times as large, 20 forms with two electrons trapped beside one H were relaxed again too. Five of the nine whose filled level lay over r²SCAN's conduction edge or within 0.3 eV of it gave them to the band, but none of 11 deeper ones. With their electrons kept, their levels moved by 0.05 eV (root mean square; 3% of r²SCAN's gap). With the hydroxyl, 13 r²SCAN levels differed in VASP by 0.02 eV (2% of the gap), and 11 lay on average 0.57 eV over the RPA's, HSE06's 0.36 over, DD-PBE0's 0.04 under and HISS's 0.06 over (19, 12, 1 and 2% of G₀W₀'s gap). The correction for images puts its whole charge at the H, which by a model of two point charges lowers its level by about 0.02 eV.", "lab_check": "We found no measured thermodynamic level or formation energy of this defect in an amorphous film, so those and their trends with composition are unchecked. r²SCAN and HSE06 make H a shallow donor in crystalline ZnO, In₂O₃ and β-Ga₂O₃, as H or muonium is observed to be, while DD-PBE0 and HISS put its (+1/−1) level 0.3 eV under β-Ga₂O₃'s conduction edge. In dense amorphous InGaZnO₄ each method makes the lowest H⁺ stabler than the lowest H⁻ up to the conduction edge, in all eight cells, and in HSE06 no neutral atom was stable at any of 58 sites, as measured carriers and muons imply. A hydroxyl beside two trapped electrons, which was searched after that check, is stabler than the cell's lowest H⁺ at the edge in one of them in DD-PBE0 and HISS, and in none in r²SCAN or HSE06. With no bar set, H⁻'s filled level there (at the 50 or so sites where it stood out from the valence band) was on average 27% shallower in HSE06 than a measured state that grows with H but may be OH's, and 3 to 6% deeper in HISS and DD-PBE0. Five of hydrogen's harmonic wavenumbers in crystalline ZnO and In₂O₃ were 5.3% from measured ones in r²SCAN (root mean square, with the stretches' anharmonicity taken out), which just misses our bar of 5%. HSE06's gap of amorphous InGaZnO₄ is 21% under measured ones, and DD-PBE0's and HISS's are 8 to 9% over.", "cell": {"atoms": "Ga60 Zn12 O102", "side_Å": 12.86, "film's_density_g/cm³": 5.2}, "site": "cell 7, site 171, an O that was chosen at random, apart from its cell's others", "cell's_gap_eV": {"r²SCAN": 2.26, "HSE06": 3.5, "DD-PBE0": 4.81, "HISS": 4.45, "HSE06, relaxed": 3.53}, "calculated_static_permittivity_in_the_correction": 11.0, "charges": [{"charge": "+1", "starting_structures": "57, of which 14 went to another place or bonding", "hydrogen_is": "a hydroxyl", "hydrogen": [{"nearest_O_Å": 0.991, "next_O_Å": 1.83, "between_those_O_Å": 2.73, "nearest_O's_metals": "Ga at 1.89 Å (4 O), Ga at 1.90 Å (4 O)", "Bader_charge_e": 0.64}], "from_the_chosen_site_Å": 3.23, "film's_change": {"furthest_move": "Ga by 1.61 Å", "move_over_0.5_Å": "2 Ga and 3 O", "bonds_broken": "3 Ga–O", "bonds_made": "1 Ga–O"}, "atoms_within_3.5_Å_xyz": "H 0.00 0.00 0.00; O 0.70 -0.68 0.17; O -1.49 0.90 0.56; Ga 0.79 -0.84 2.05; Ga 0.63 -2.18 -1.00; Ga -2.33 -0.48 1.37; O -1.00 -1.43 2.31; O 0.77 2.31 -1.75; O 2.15 1.90 0.93; O -1.10 -2.39 -1.56; O -0.53 0.06 -3.07; Ga 1.00 2.98 -0.06; O 0.74 0.73 3.01; Ga -2.25 2.56 0.40", "H's_wavenumbers_cm⁻¹": [3268, 1152, 826], "formation_energy_eV": {"r²SCAN": -0.07, "HSE06": 0.15, "DD-PBE0": 0.63, "HISS": 0.38, "HSE06, relaxed": 0.17}, "of_which_the_images'_correction_in_r²SCAN_eV": 0.12}, {"charge": "0", "searched_without": "any start from the hydroxyl beside trapped electrons, which with one electron may be a form too, and the lowest", "starting_structures": "2, of which 1 gave electrons to the conduction band", "hydrogen_is": "H on metal", "hydrogen": [{"nearest_O_Å": 2.27, "its_metals": "Zn at 1.83 Å (4 O)", "Bader_charge_e": -0.06}], "from_the_chosen_site_Å": 2.1, "film's_change": {"furthest_move": "O by 0.17 Å"}, "formation_energy_eV": {"r²SCAN": 2.25, "HSE06": 2.5, "DD-PBE0": 2.53, "HISS": 2.58, "HSE06, relaxed": 2.48}}, {"charge": "−1", "searched_as": "H⁻ on metal", "starting_structures": "45, of which 9 went to another place or bonding", "hydrogen_is": "H on metal", "hydrogen": [{"nearest_O_Å": 2.371, "its_metals": "Zn at 1.71 Å (4 O), Ga at 1.74 Å (4 O)", "Bader_charge_e": -0.49}], "from_the_chosen_site_Å": 2.18, "film's_change": {"furthest_move": "O by 0.58 Å", "move_over_0.5_Å": "1 O", "bonds_broken": "1 Ga–O", "bonds_made": "1 Zn–O"}, "atoms_within_3.5_Å_xyz": "H 0.00 0.00 0.00; Zn -1.55 -0.21 -0.69; Ga -0.10 1.03 1.39; O 1.74 0.85 1.37; Zn 2.43 -0.35 0.03; O -0.62 0.07 -2.43; O -1.92 0.55 1.64; O -0.93 2.40 0.29; O -0.14 -1.31 2.36; O -1.78 -2.05 0.07; O 1.67 -2.19 0.24; Ga 0.92 1.13 -2.52; O 2.20 -0.09 -1.93; Ga -2.03 -1.29 1.98; Ga 0.58 -2.79 1.58; O -3.36 0.62 -0.59; O 1.18 2.77 -1.77", "H's_wavenumbers_cm⁻¹": [1524, 1222, 758], "highest_filled_Kohn–Sham_level_with_over_8%_on_H,_where_near_or_over_the_valence_edge_eV": {"r²SCAN": -1.42, "HSE06": -2.41, "DD-PBE0": -3.66, "HISS": -3.24, "HSE06, relaxed": -2.44}, "formation_energy_eV": {"r²SCAN": 1.08, "HSE06": 0.91, "DD-PBE0": 0.37, "HISS": 0.56, "HSE06, relaxed": 0.88}, "of_which_the_images'_correction_in_r²SCAN_eV": 0.13, "to_add_for_a_free_energy_eV": {"for its H, against 0.05 bar of H₂": {"100 °C": 0.33, "250 °C": 0.46}}}, {"charge": "−1", "searched_as": "a hydroxyl beside two trapped electrons", "starting_structures": "83, of which 8 gave electrons to the conduction band, 20 went to another place or bonding and 2 trapped their charge elsewhere in the film", "hydrogen_is": "a hydroxyl", "hydrogen": [{"nearest_O_Å": 0.997, "next_O_Å": 1.68, "between_those_O_Å": 2.63, "nearest_O's_metals": "Ga at 2.08 Å (6 O), Zn at 2.08 Å (3 O), Ga at 2.18 Å (5 O)", "Bader_charge_e": 0.62}], "trapped_electrons": {"of_the_highest_filled_level": "Ga with 3 O has 24% (and gains 0.72 e), Zn with 3 O has 24% (and gains 0.49 e)", "closest_of_those_metals": "Ga–Zn at 2.36 Å, against 3.14 in the perfect film"}, "from_the_chosen_site_Å": 1.6, "film's_change": {"furthest_move": "O by 1.79 Å", "move_over_0.5_Å": "7 O, 1 Zn and 3 Ga", "bonds_broken": "4 Ga–O and 2 Zn–O", "bonds_made": "5 Ga–O and 1 Zn–O"}, "atoms_within_3.5_Å_xyz": "H 0.00 0.00 0.00; O -0.22 -0.23 0.95; O -0.23 0.48 -1.59; Zn -2.16 -0.55 0.30; Ga 0.07 1.41 2.19; Ga 1.22 1.58 -1.89; Ga -0.15 -1.08 -2.53; O -0.65 2.58 0.83; O 2.19 -1.59 1.01; Ga 0.74 -1.74 2.20; O 2.58 0.48 -1.25; Zn 2.87 0.30 0.68; O 1.93 1.43 1.94; O 0.86 -2.43 -1.84; O 0.02 -0.45 3.33; O -3.18 1.11 0.20; Ga 2.26 -2.52 -0.64; Ga -2.10 -2.64 -0.80; O -1.78 1.34 2.67", "H's_wavenumbers_cm⁻¹": [3085, 1131, 953], "trapped_electrons'_Kohn–Sham_level_eV": {"r²SCAN": -1.22, "HSE06": -1.97, "DD-PBE0": -3.14, "HISS": -2.64, "HSE06, relaxed": -1.96}, "formation_energy_eV": {"r²SCAN": 1.13, "HSE06": 0.94, "DD-PBE0": 0.43, "HISS": 0.69, "HSE06, relaxed": 0.92}, "of_which_the_images'_correction_in_r²SCAN_eV": 0.11, "relaxed_at_+1,_in_r²SCAN_at_the_lower_cutoff": {"over_the_form_given_at_+1_eV": 0.46, "film's_furthest_atom_from_its_first_place_Å": 1.49}}], "level_(+1/−1)_from_the_conduction_edge_eV": {"r²SCAN": 0.58, "HSE06": 0.38, "DD-PBE0": -0.13, "HISS": 0.09, "HSE06, relaxed": 0.36}, "that_level_with_each_form_at_−1_eV": {"searched as H⁻ on metal": {"r²SCAN": 0.58, "HSE06": 0.38, "DD-PBE0": -0.13, "HISS": 0.09, "HSE06, relaxed": 0.36}, "searched as a hydroxyl beside two trapped electrons": {"r²SCAN": 0.6, "HSE06": 0.4, "DD-PBE0": -0.1, "HISS": 0.15, "HSE06, relaxed": 0.37}}, "stable_charge_at_the_conduction_edge,_before_any_hop": {"r²SCAN": "+1", "HSE06": "+1", "DD-PBE0": "−1", "HISS": "+1", "HSE06, relaxed": "+1"}, "those_methods_agree_on_it": false, "repeats": [{"method": "Exact exchange with RPA correlation in our DFT code, on r²SCAN's orbitals, with a screening cutoff of 200 eV and at the same k-point and structures. The program warns of so coarse a mesh, but in one InGaZnO₄ cell a 2×2×2 one moved a level and two barriers by under 0.01 eV (about 1% of a barrier). The gap and the edge are G₀W₀'s, on r²SCAN, with a 2×2×2 mesh and a screening cutoff of 100 eV, and the images' correction is r²SCAN's.", "cell's_gap_eV": 4.3, "level_(+1/−1)_with_the_first_form_at_−1,_from_the_conduction_edge_eV": -0.18}], "notes": ["At charge +1, the film doesn't go back once the defect is undone, but in r²SCAN stays 0.51 eV over where it began.", "In the second form at −1, the film doesn't go back once the defect is undone, but in r²SCAN stays 0.91 eV over where it began."], "note_on_the_runs": "A run of rough relaxations has up to four, with the time of all and the steps of the longest.", "run_times": ["rough r²SCAN relaxations of a search, in our DFT code, 55 runs (174 to 175 atoms): 52 to 4,793 s each on 4 vCPUs (AMD EPYC, Intel Xeon).", "relaxations with a learned potential, and not DFT, 2 runs (175 atoms): 6 to 8 s each on one shared H100.", "r²SCAN relaxation and single point, in our DFT code, 7 runs (174 to 175 atoms): 261 to 648 s each on 8 vCPUs (Intel Xeon).", "single points in HSE06, DD-PBE0, HISS, with the search for lower states, in our DFT code, 5 runs (174 to 175 atoms): 38 to 73 s each on one H100.", "HSE06 relaxation and single point, in our DFT code, 5 runs (174 to 175 atoms): 21 to 42 s each on one H100.", "r²SCAN force constants by finite differences, in our DFT code, 3 runs (175 atoms): 329 to 960 s each on 8 vCPUs (Intel Xeon).", "the molecule H₂ in each method, in our DFT code (2 atoms): 41 s on one H200.", "single point with r²SCAN, then GW, in our DFT code (174 atoms): 53 s on one H100.", "single point with r²SCAN, then the RPA, in our DFT code, 2 runs (175 atoms): 90 to 94 s each on one H100.", "single points in r²SCAN, HSE06, DD-PBE0, HISS, with the search for lower states, in our DFT code (174 atoms): 127 s on one H100.", "single points in HSE06, with the search for lower states, in our DFT code (174 atoms): 41 s on one H100."]}